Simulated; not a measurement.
{"formula": "CaZn2Ga", "space_group": "Amm2", "property": "electric field gradients and quadrupole couplings", "method": {"name": "r²SCAN", "program": "dft", "known_error": "In our tests on 74 crystals, 83 quadrupole couplings of various elements lay typically 10% from the measured ones, and within 25% four times in five, though small ones can be far off."}, "notes": ["The gradients are for atoms at rest. Vzz is the tensor's principal value of largest size. A coupling is the size of eQVzz/h, for the isotope's tabulated quadrupole moment Q (Stone, IAEA, INDC(NDS)-0833, 2021). A site's number counts its element's sites in the structure's order."], "caution": "Some of these results are doubtful; see the notes after them.", "structure": {"cell": {"a": 6.746, "b": 4.361, "c": 10.272}, "sites": [["Ca", "2a", 0, 0, 0], ["Ca", "2b", 0.5, 0, 0.1698], ["Zn", "2a", 0, 0, 0.2942], ["Zn", "2b", 0.5, 0, 0.8743], ["Zn", "4c", 0.1874, 0, 0.7139], ["Ga", "4c", 0.3076, 0, 0.4621]], "relaxed_in": "r²SCAN", "starting_structure": "a calculated one from the Alexandria database"}, "values": {"sites": {"Ca1": {"Vzz_1e21_V_per_m2": 0.97, "asymmetry": 0.3, "isotope": "43Ca", "quadrupole_coupling_size_MHz": 0.961, "highest_NQR_line_MHz": 0.204}, "Ca2": {"Vzz_1e21_V_per_m2": 1.35, "asymmetry": 0.65, "isotope": "43Ca", "quadrupole_coupling_size_MHz": 1.33, "highest_NQR_line_MHz": 0.272}, "Zn1": {"Vzz_1e21_V_per_m2": -1.78, "asymmetry": 0.8, "isotope": "67Zn", "quadrupole_coupling_size_MHz": 5.25, "highest_NQR_line_MHz": 1.44}, "Zn2": {"Vzz_1e21_V_per_m2": 0.57, "asymmetry": 0.85, "isotope": "67Zn", "quadrupole_coupling_size_MHz": 1.68, "highest_NQR_line_MHz": 0.456}, "Zn3": {"Vzz_1e21_V_per_m2": -3.65, "asymmetry": 0.18, "isotope": "67Zn", "quadrupole_coupling_size_MHz": 10.8, "highest_NQR_line_MHz": 3.21}, "Ga": {"Vzz_1e21_V_per_m2": -2.66, "asymmetry": 0.26, "Vzz_axis": "towards a neighbouring Ga", "isotope": "69Ga", "quadrupole_coupling_size_MHz": 11.0, "highest_NQR_line_MHz": 5.55}}}, "ground_state": {"method": "r²SCAN", "program": "dft", "energy_above_hull_meV_per_atom": 44, "magnetic_order": "none"}, "notes_on_the_results": {"notes": ["By Löwdin's projections, Ga's p orbital along the axis of Vzz holds 0.91 electrons, and the two across it 1.02 each on average. These counts move charge from anions to cations, so they compare only between sites with like neighbours, and to about 0.03 electron. In our tests an imbalance of under 0.2 electron followed the gradient poorly.", "At Ca1, Ca2, Zn1, Zn2 and Zn3, a coarser mesh of k-points may change the gradient by up to a quarter, or by 0.04 × 10²¹ V/m² where it is small.", "Where the asymmetry is near 1, Vzz's sign and axis say little."]}, "run_times": {"this_property": ["r²SCAN single point with electric field gradients, 2 runs (8 atoms): 18 s (1,344 k-points) and 36 s (2,560 k-points) on 16 vCPUs (AMD EPYC).", "r²SCAN single point (8 atoms, 576 k-points): 28 s on 4 vCPUs (AMD EPYC).", "Together these used 16 vCPU-minutes."]}}